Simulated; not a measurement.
{"series": "GaN with 8 X on cation sites and 8 Ti on cation sites, in a cell of 48 formula units, as a film at +2% strain", "what_changes": "the element X", "about": "These values are gathered from the members' own records, and the series may have further members that aren't given here. A pair of members is compared in the methods that have both. The methods disagree on it if two put it in opposite orders, each by more than any stated margin, and it's otherwise too close to tell if one is within that margin. Signs are counted likewise. A percentage is null where the mean size is within the margin. Agreement between methods doesn't show that they're right.", "quantities": [{"quantity": "the wurtzite phase's gap, in eV", "methods_and_checks": ["DFT, from structures that the learned potential PET-MAD proposed. Each semilocal functional has its own relaxations, and any other method is a single point on those of r²SCAN+rVV10. A film is a bulk cell, strained from its own composition's stress-free wurtzite phase. The gap counts a defect's level. The nearest checks against measurements follow. The HSE06 gap, against AlScN, AlBN, AlYN and ZnMgO films: 12% off on 13 values (mark 10%); the changes are 39% off; 7 of 8 go the right way. This missed our marks."], "members": [{"member": "Mg", "r²SCAN+rVV10": 1.92, "r²SCAN": 1.93, "PBEsol": 1.64, "LDA": 1.61, "HSE06": 2.82}, {"member": "Ca", "r²SCAN+rVV10": 1.74, "r²SCAN": 1.75, "PBEsol": 1.49, "LDA": 1.45, "HSE06": 2.63}, {"member": "Zn", "r²SCAN+rVV10": 1.67, "r²SCAN": 1.69, "PBEsol": 1.43, "LDA": 1.38, "HSE06": 2.58}], "agreement": {"margin": 0.03, "all methods": {"on_each_member's_sign": {"agree": 3, "disagree": 0}, "on_each_pair's_order": {"agree": 3, "disagree": 0}}, "r²SCAN against r²SCAN+rVV10": {"on_each_member's_sign": {"agree": 3, "disagree": 0}, "on_each_pair's_order": {"agree": 3, "disagree": 0}, "mean_difference": 0.0133, "mean_absolute_difference_as_percent_of_the_mean_size": 0.8, "mean_absolute_difference_in_changes_between_members_as_percent_of_their_mean_size": 4.0}, "PBEsol against r²SCAN+rVV10": {"on_each_member's_sign": {"agree": 3, "disagree": 0}, "on_each_pair's_order": {"agree": 3, "disagree": 0}, "mean_difference": -0.257, "mean_absolute_difference_as_percent_of_the_mean_size": 14.4, "mean_absolute_difference_in_changes_between_members_as_percent_of_their_mean_size": 16.0}, "LDA against r²SCAN+rVV10": {"on_each_member's_sign": {"agree": 3, "disagree": 0}, "on_each_pair's_order": {"agree": 3, "disagree": 0}, "mean_difference": -0.297, "mean_absolute_difference_as_percent_of_the_mean_size": 16.7, "mean_absolute_difference_in_changes_between_members_as_percent_of_their_mean_size": 8.0}, "HSE06 against r²SCAN+rVV10": {"on_each_member's_sign": {"agree": 3, "disagree": 0}, "on_each_pair's_order": {"agree": 3, "disagree": 0}, "mean_difference": 0.9, "mean_absolute_difference_as_percent_of_the_mean_size": 50.7, "mean_absolute_difference_in_changes_between_members_as_percent_of_their_mean_size": 8.0}}}, {"quantity": "the barrier to uniform reversal by the layered hexagonal structure, in meV per formula unit", "methods_and_checks": ["DFT, from structures that the learned potential PET-MAD proposed. Each semilocal functional has its own relaxations, and any other method is a single point on those of r²SCAN+rVV10. A film is a bulk cell, strained from its own composition's stress-free wurtzite phase. A barrier is its top over the starting state, so it leaves out the larger climb from any lower structure on the way. Barriers have no measured values. The nearest checks against measurements follow, for r²SCAN+rVV10. The steepest slope of a uniform reversal's energy against its polarisation, in stress-free cells, against alloy films' coercive fields: 4.0 times as large on 9 values (mark 50%). This missed our marks. In clamped AlScN it's 6 times. Films switch by nuclei and moving walls. That slope's relative changes, against those of coercive fields: the changes are 39% off; 12 of 14 go the right way. This met our marks."], "members": [{"member": "Mg", "r²SCAN+rVV10": 266.7, "r²SCAN": 274.0, "PBEsol": 250.0, "LDA": 254.7, "HSE06": 279.7}, {"member": "Ca", "r²SCAN+rVV10": 284.6, "r²SCAN": 291.9, "PBEsol": 261.9, "LDA": 265.3, "HSE06": 300.8}, {"member": "Zn", "r²SCAN+rVV10": 311.5, "r²SCAN": 316.4, "PBEsol": 292.7, "LDA": 302.8, "HSE06": 325.5}], "agreement": {"margin": 2.0, "all methods": {"on_each_member's_sign": {"agree": 3, "disagree": 0}, "on_each_pair's_order": {"agree": 3, "disagree": 0}}, "r²SCAN against r²SCAN+rVV10": {"on_each_member's_sign": {"agree": 3, "disagree": 0}, "on_each_pair's_order": {"agree": 3, "disagree": 0}, "mean_difference": 6.5, "mean_absolute_difference_as_percent_of_the_mean_size": 2.3, "mean_absolute_difference_in_changes_between_members_as_percent_of_their_mean_size": 5.4}, "PBEsol against r²SCAN+rVV10": {"on_each_member's_sign": {"agree": 3, "disagree": 0}, "on_each_pair's_order": {"agree": 3, "disagree": 0}, "mean_difference": -19.4, "mean_absolute_difference_as_percent_of_the_mean_size": 6.7, "mean_absolute_difference_in_changes_between_members_as_percent_of_their_mean_size": 13.4}, "LDA against r²SCAN+rVV10": {"on_each_member's_sign": {"agree": 3, "disagree": 0}, "on_each_pair's_order": {"agree": 3, "disagree": 0}, "mean_difference": -13.3, "mean_absolute_difference_as_percent_of_the_mean_size": 4.6, "mean_absolute_difference_in_changes_between_members_as_percent_of_their_mean_size": 23.7}, "HSE06 against r²SCAN+rVV10": {"on_each_member's_sign": {"agree": 3, "disagree": 0}, "on_each_pair's_order": {"agree": 3, "disagree": 0}, "mean_difference": 14.4, "mean_absolute_difference_as_percent_of_the_mean_size": 5.0, "mean_absolute_difference_in_changes_between_members_as_percent_of_their_mean_size": 7.1}}}, {"quantity": "the barrier on the lowest free path found, in meV per formula unit", "methods_and_checks": ["DFT, from structures that the learned potential PET-MAD proposed. Each semilocal functional has its own relaxations, and any other method is a single point on those of r²SCAN+rVV10. A film is a bulk cell, strained from its own composition's stress-free wurtzite phase. A barrier is its top over the starting state, so it leaves out the larger climb from any lower structure on the way. On a free path the rows of atoms needn't reverse in step, so its barrier depends on the cell's size. The main method is r²SCAN+rVV10. The other methods have only the saddle that is highest in the main one. Barriers have no measured values. The nearest checks against measurements follow, for r²SCAN+rVV10. The steepest slope of a uniform reversal's energy against its polarisation, in stress-free cells, against alloy films' coercive fields: 4.0 times as large on 9 values (mark 50%). This missed our marks. In clamped AlScN it's 6 times. Films switch by nuclei and moving walls. That slope's relative changes, against those of coercive fields: the changes are 39% off; 12 of 14 go the right way. This met our marks."], "members": [{"member": "Mg", "r²SCAN+rVV10": 76.5, "r²SCAN": 72.6, "PBEsol": 71.1, "LDA": 75.7, "HSE06": 70.6}, {"member": "Ca", "r²SCAN+rVV10": 73.4, "r²SCAN": 70.7, "PBEsol": 69.1, "LDA": 72.2, "HSE06": 70.7}, {"member": "Zn", "r²SCAN+rVV10": 88.9, "r²SCAN": 84.5, "PBEsol": 82.4, "LDA": 87.6, "HSE06": 82.6}], "agreement": {"margin": 2.0, "all methods": {"on_each_member's_sign": {"agree": 3, "disagree": 0}, "on_each_pair's_order": {"agree": 2, "disagree": 0, "too_close_to_tell": 1}}, "r²SCAN against r²SCAN+rVV10": {"on_each_member's_sign": {"agree": 3, "disagree": 0}, "on_each_pair's_order": {"agree": 2, "disagree": 0, "too_close_to_tell": 1}, "mean_difference": -3.67, "mean_absolute_difference_as_percent_of_the_mean_size": 4.6, "mean_absolute_difference_in_changes_between_members_as_percent_of_their_mean_size": 11.0}, "PBEsol against r²SCAN+rVV10": {"on_each_member's_sign": {"agree": 3, "disagree": 0}, "on_each_pair's_order": {"agree": 2, "disagree": 0, "too_close_to_tell": 1}, "mean_difference": -5.4, "mean_absolute_difference_as_percent_of_the_mean_size": 6.8, "mean_absolute_difference_in_changes_between_members_as_percent_of_their_mean_size": 14.2}, "LDA against r²SCAN+rVV10": {"on_each_member's_sign": {"agree": 3, "disagree": 0}, "on_each_pair's_order": {"agree": 3, "disagree": 0}, "mean_difference": -1.1, "mean_absolute_difference_as_percent_of_the_mean_size": 1.4, "mean_absolute_difference_in_changes_between_members_as_percent_of_their_mean_size": 3.2}, "HSE06 against r²SCAN+rVV10": {"on_each_member's_sign": {"agree": 3, "disagree": 0}, "on_each_pair's_order": {"agree": 2, "disagree": 0, "too_close_to_tell": 1}, "mean_difference": -4.97, "mean_absolute_difference_as_percent_of_the_mean_size": 6.2, "mean_absolute_difference_in_changes_between_members_as_percent_of_their_mean_size": 23.2}}}, {"quantity": "the polarisation that reverses by the layered hexagonal structure, in μC/cm²", "methods_and_checks": ["DFT, from structures that the learned potential PET-MAD proposed. Each semilocal functional has its own relaxations, and any other method is a single point on those of r²SCAN+rVV10. A film is a bulk cell, strained from its own composition's stress-free wurtzite phase. The nearest checks against measurements follow, for r²SCAN+rVV10. The polarisation, against the remanent one of AlScN, AlBN, AlYN, AlGdN, GaScN and ZnMgO films: 7% off on 15 values (mark 10%); the changes are 37% off; 6 of 6 go the right way. This met our marks."], "members": [{"member": "Mg", "r²SCAN+rVV10": 118.8, "r²SCAN": 118.8, "PBEsol": 118.6, "LDA": 120.5}, {"member": "Ca", "r²SCAN+rVV10": 111.9, "r²SCAN": 111.9, "PBEsol": 111.8, "LDA": 113.4}, {"member": "Zn", "r²SCAN+rVV10": 122.2, "r²SCAN": 122.0, "PBEsol": 122.1, "LDA": 124.3}], "agreement": {"margin": 0.3, "all methods": {"on_each_member's_sign": {"agree": 3, "disagree": 0}, "on_each_pair's_order": {"agree": 3, "disagree": 0}}, "r²SCAN against r²SCAN+rVV10": {"on_each_member's_sign": {"agree": 3, "disagree": 0}, "on_each_pair's_order": {"agree": 3, "disagree": 0}, "mean_difference": -0.0667, "mean_absolute_difference_as_percent_of_the_mean_size": 0.1, "mean_absolute_difference_in_changes_between_members_as_percent_of_their_mean_size": 1.9}, "PBEsol against r²SCAN+rVV10": {"on_each_member's_sign": {"agree": 3, "disagree": 0}, "on_each_pair's_order": {"agree": 3, "disagree": 0}, "mean_difference": -0.133, "mean_absolute_difference_as_percent_of_the_mean_size": 0.1, "mean_absolute_difference_in_changes_between_members_as_percent_of_their_mean_size": 1.0}, "LDA against r²SCAN+rVV10": {"on_each_member's_sign": {"agree": 3, "disagree": 0}, "on_each_pair's_order": {"agree": 3, "disagree": 0}, "mean_difference": 1.77, "mean_absolute_difference_as_percent_of_the_mean_size": 1.5, "mean_absolute_difference_in_changes_between_members_as_percent_of_their_mean_size": 5.8}}}]}